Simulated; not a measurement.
{"formula": "C6HCl4NO2", "space_group": "P-1", "property": "electric field gradients and quadrupole couplings", "method": {"name": "r²SCAN+rVV10", "program": "dft", "known_error": "In our tests on 74 crystals, 83 quadrupole couplings of various elements lay typically 10% from the measured ones, and within 25% four times in five, though small ones can be far off."}, "notes": ["The gradients are for atoms at rest. Vzz is the tensor's principal value of largest size. A coupling is the size of eQVzz/h, for the isotope's tabulated quadrupole moment Q (Stone, IAEA, INDC(NDS)-0833, 2021). A site's number counts its element's sites in the structure's order.", "Our tests had no ²H, and no ¹⁴N in a molecule. Where water or a CH₃, NH₃ or NH₄ group turns, a measured coupling is an average, and can be far smaller.", "The remaining notes are on the crystal's structure and ground state.", "In a crystal of molecules, the gap in r²SCAN+rVV10 was typically 35 to 45% narrower than by G₀W₀ in our tests."], "caution": "Some of these results are doubtful; see the notes after them.", "values": {"sites": {"C1": {"Vzz_1e21_V_per_m2": -2.6, "asymmetry": 0.68}, "C2": {"Vzz_1e21_V_per_m2": 2.31, "asymmetry": 0.43}, "C3": {"Vzz_1e21_V_per_m2": -2.65, "asymmetry": 0.78}, "C4": {"Vzz_1e21_V_per_m2": 2.26, "asymmetry": 0.9}, "C5": {"Vzz_1e21_V_per_m2": 2.33, "asymmetry": 0.87}, "C6": {"Vzz_1e21_V_per_m2": 2.57, "asymmetry": 0.52}, "C7": {"Vzz_1e21_V_per_m2": 2.26, "asymmetry": 0.89}, "C8": {"Vzz_1e21_V_per_m2": -2.63, "asymmetry": 0.82}, "C9": {"Vzz_1e21_V_per_m2": 2.57, "asymmetry": 0.54}, "C10": {"Vzz_1e21_V_per_m2": -2.62, "asymmetry": 0.76}, "C11": {"Vzz_1e21_V_per_m2": 2.27, "asymmetry": 0.92}, "C12": {"Vzz_1e21_V_per_m2": 2.22, "asymmetry": 0.41}, "H1": {"Vzz_1e21_V_per_m2": 2.79, "asymmetry": 0.08, "isotope": "2H", "quadrupole_coupling_size_MHz": 0.193, "highest_NQR_line_MHz": 0.148}, "H2": {"Vzz_1e21_V_per_m2": 2.8, "asymmetry": 0.07, "isotope": "2H", "quadrupole_coupling_size_MHz": 0.193, "highest_NQR_line_MHz": 0.149}, "O1": {"Vzz_1e21_V_per_m2": -22.6, "asymmetry": 0.53, "isotope": "17O", "quadrupole_coupling_size_MHz": 14.0, "highest_NQR_line_MHz": 4.0}, "O2": {"Vzz_1e21_V_per_m2": -22.5, "asymmetry": 0.54, "isotope": "17O", "quadrupole_coupling_size_MHz": 13.9, "highest_NQR_line_MHz": 3.97}, "O3": {"Vzz_1e21_V_per_m2": -22.7, "asymmetry": 0.53, "isotope": "17O", "quadrupole_coupling_size_MHz": 14.1, "highest_NQR_line_MHz": 4.02}, "O4": {"Vzz_1e21_V_per_m2": -22.5, "asymmetry": 0.54, "isotope": "17O", "quadrupole_coupling_size_MHz": 13.9, "highest_NQR_line_MHz": 3.97}, "N1": {"Vzz_1e21_V_per_m2": -1.85, "asymmetry": 0.23, "isotope": "14N", "quadrupole_coupling_size_MHz": 0.915, "highest_NQR_line_MHz": 0.738}, "N2": {"Vzz_1e21_V_per_m2": -1.9, "asymmetry": 0.24, "isotope": "14N", "quadrupole_coupling_size_MHz": 0.941, "highest_NQR_line_MHz": 0.762}, "Cl1": {"Vzz_1e21_V_per_m2": 37.1, "asymmetry": 0.14, "Vzz_axis": "towards a neighbouring C", "isotope": "35Cl", "quadrupole_coupling_size_MHz": 73.3, "highest_NQR_line_MHz": 36.7}, "Cl2": {"Vzz_1e21_V_per_m2": 38.3, "asymmetry": 0.15, "Vzz_axis": "towards a neighbouring C", "isotope": "35Cl", "quadrupole_coupling_size_MHz": 75.7, "highest_NQR_line_MHz": 38.0}, "Cl3": {"Vzz_1e21_V_per_m2": 37.7, "asymmetry": 0.14, "Vzz_axis": "towards a neighbouring C", "isotope": "35Cl", "quadrupole_coupling_size_MHz": 74.5, "highest_NQR_line_MHz": 37.4}, "Cl4": {"Vzz_1e21_V_per_m2": 37.4, "asymmetry": 0.14, "Vzz_axis": "towards a neighbouring C", "isotope": "35Cl", "quadrupole_coupling_size_MHz": 74.0, "highest_NQR_line_MHz": 37.1}, "Cl5": {"Vzz_1e21_V_per_m2": 38.2, "asymmetry": 0.13, "Vzz_axis": "towards a neighbouring C", "isotope": "35Cl", "quadrupole_coupling_size_MHz": 75.4, "highest_NQR_line_MHz": 37.8}, "Cl6": {"Vzz_1e21_V_per_m2": 37.6, "asymmetry": 0.15, "Vzz_axis": "towards a neighbouring C", "isotope": "35Cl", "quadrupole_coupling_size_MHz": 74.3, "highest_NQR_line_MHz": 37.3}, "Cl7": {"Vzz_1e21_V_per_m2": 38.0, "asymmetry": 0.13, "Vzz_axis": "towards a neighbouring C", "isotope": "35Cl", "quadrupole_coupling_size_MHz": 75.1, "highest_NQR_line_MHz": 37.6}, "Cl8": {"Vzz_1e21_V_per_m2": 38.2, "asymmetry": 0.13, "Vzz_axis": "towards a neighbouring C", "isotope": "35Cl", "quadrupole_coupling_size_MHz": 75.5, "highest_NQR_line_MHz": 37.9}}}, "structure": {"cell": {"a": 8.598, "b": 10.806, "c": 10.731, "alpha": 78.92, "beta": 75.29, "gamma": 65.52}, "sites": [["C", "2i", 0.0163, 0.3112, 0.3895], ["C", "2i", 0.0377, 0.5538, 0.6648], ["C", "2i", 0.0658, 0.5202, 0.3204], ["C", "2i", 0.1763, 0.2485, 0.4297], ["C", "2i", 0.2265, 0.4601, 0.3596], ["C", "2i", 0.2761, 0.3257, 0.4147], ["C", "2i", 0.2844, 0.1552, 0.1004], ["C", "2i", 0.3633, 0.0273, 0.166], ["C", "2i", 0.3796, 0.2374, 0.0567], ["C", "2i", 0.3762, 0.9295, 0.8588], ["C", "2i", 0.4536, 0.8, 0.9222], ["C", "2i", 0.4674, 0.0148, 0.815], ["H", "2i", 0.1613, 0.5059, 0.6964], ["H", "2i", 0.4068, 0.1147, 0.7656], ["O", "2i", 0.216, 0.4691, 0.0377], ["O", "2i", 0.3294, 0.364, 0.8631], ["O", "2i", 0.4379, 0.2841, 0.5699], ["O", "2i", 0.4325, 0.809, 0.6103], ["N", "2i", 0.3016, 0.3682, 0.9797], ["N", "2i", 0.441, 0.262, 0.462], ["Cl", "2i", -0.0058, 0.6866, 0.2537], ["Cl", "2i", 0.0787, 0.2121, 0.0711], ["Cl", "2i", 0.1158, 0.7763, 0.5922], ["Cl", "2i", 0.1676, 0.9822, 0.8357], ["Cl", "2i", 0.2485, 0.0834, 0.4983], ["Cl", "2i", 0.2536, 0.9201, 0.2224], ["Cl", "2i", 0.3497, 0.6893, 0.9729], ["Cl", "2i", 0.3608, 0.5457, 0.3407]], "relaxed_in": "r²SCAN+rVV10", "starting_structure": "a measured one from the Crystallography Open Database"}, "ground_state": {"method": "r²SCAN+rVV10", "program": "dft", "energy_above_hull_meV_per_atom": 383, "magnetic_order": "none"}, "notes_on_the_results": {"notes": ["By Löwdin's projections, Cl2's p orbital along the axis of Vzz holds 1.23 electrons, and the two across it 1.92 each on average; Cl5's p orbital along the axis of Vzz holds 1.22 electrons, and the two across it 1.93 each on average; Cl8's p orbital along the axis of Vzz holds 1.23 electrons, and the two across it 1.93 each on average. These counts move charge from anions to cations, so they compare only between sites with like neighbours, and to about 0.03 electron. In our tests such counts followed large changes of a gradient, but not always those of about 10%.", "Where the asymmetry is near 1, Vzz's sign and axis say little.", "The remaining notes are on the crystal's structure and ground state.", "Its volume ends 6% smaller than in the measured structure from which it began. The calculation leaves out thermal and zero-point expansion."]}, "run_times": {"this_property": ["r²SCAN+rVV10 single point with electric field gradients (56 atoms, 60 k-points): 50 s on 16 vCPUs (Intel Xeon).", "r²SCAN+rVV10 single point (56 atoms, 60 k-points): 79 s on 16 vCPUs (Intel Xeon).", "Together these used 34 vCPU-minutes."]}}